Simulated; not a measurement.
{"material": "Pnma Ir₃Si₄(100) on Pm-3m ScRh₃(100)", "family": "joints between two conductors", "design": {"substrate": "ScRh3", "film": "Ir3Si4", "fit": 1}, "method": "One abrupt interface between two stoichiometric slabs in vacuum, at 0 K, with the film strained to the substrate. Indices are on the axes of each space group's standard setting. Each crystal was relaxed beforehand in r²SCAN+rVV10 in VASP. The learned potential PET-MAD ranked its faces and endings, and with D3 chose the arrangement, and but for magnetic metals and some other magnets set the film's thinning and inner displacements and each slab's far face, which DFT holds as they are. r²SCAN+rVV10 in our DFT code (PAW, 480 eV, dipole correction) relaxed up to 6 Å on each side of the interface, and the same atoms of each slab alone, for up to three pairs of endings. The values are those of the pair with the highest work of separation less the cost of its two cuts, which is the potential's less what the bare slabs gain in DFT.", "check_against_measurements": {"summary": "The works were compared with published values for 30 pairs. The 6 pairs of solid elements, whose values rest on estimated surface energies, were 0.27 J/m² off (root mean square), but the 24 of a metal on a carbide, nitride or boride, mostly measured as liquid drops and then raised by 28% (the median by which the solid metals' calculated surface energies exceed their liquids' measured surface tensions), were 1.3 J/m² too high on average, and their differences hardly beat predicting none (1.15 against 1.26 J/m²). The work functions of 41 faces, nearly all of elements, were 0.31 eV off, and 0.11 eV too low on average. Works between other compounds, and the distance, are unchecked. About a fifth of the library was added after this comparison: most of its magnets, ordered alloys and semimetals, every crystal of over 24 atoms, and those with Pr, Nd or a noble gas.", "properties": {"work of separation": {"bar": "missed, with an error in a change of 1.18 J/m², against a bar of 0.45 and 1.44 for predicting no change", "least_change_taken_as_resolved": "1.45 J/m²"}, "contact potential": {"bar": "missed, with an error in a change of 0.41 eV, against a bar of 0.30 and 0.82 for predicting no change", "least_change_taken_as_resolved": "0.45 eV"}}}, "warnings": ["Only those faces of Ir₃Si₄ that have small cells were tried, so it may have one of lower energy.", "Nothing tests how far the two crystals would react in time, or whether this interface could be grown. Other faces, endings or oxygen contents can give very different values."], "substrate": {"formula": "ScRh3", "space_group": "Pm-3m", "lattice_lengths_A": [3.891, 3.891, 3.891], "face": "(100)", "cells_in_the_ending": 1, "outer_planes_before_relaxing": "Rh₂, ScRh at 1.9 Å", "on_the_relaxed_bare_face": "each element's outermost atom lies at a depth of 0.0 Å for Rh and 1.8 Å for Sc", "bare_work_function_eV": 4.94}, "film": {"formula": "Ir3Si4", "space_group": "Pnma", "lattice_lengths_A": [18.859, 3.691, 5.79], "face": "(100)", "cells_in_the_ending": 1, "outer_planes_before_relaxing": "Si, Si at 1.0 Å, Ir₂ at 1.6 Å, Si at 2.6 Å", "on_the_relaxed_bare_face": "each element's outermost atom lies at a depth of 0.0 Å for Si and 1.5 Å for Ir", "note": "The lattice lengths are the unstrained crystal's, and the bare levels the strained film's.", "bare_work_function_eV": 4.66}, "fit": "3 cells of Ir₃Si₄(100) on 4 of ScRh₃(100), with [001] along [011], in 60.6 Å² and 132 atoms; the film is strained by −0.6% and −5.0% in the plane and +1.5% along its normal", "values": {"work_of_separation_J_per_m2": 5.4, "shortest_distance_across_A": 2.22, "contact_potential_eV": -0.28}, "standard_errors": {}, "definitions": {"work_of_separation_J_per_m2": "The energy to part the interface into two relaxed slabs, with the film still strained.", "shortest_distance_across_A": "The shortest distance between an atom of the substrate and one of the film.", "contact_potential_eV": "The film's work function less the substrate's, on the bare faces that join."}, "search": ["the learned potential PET-MAD, with D3's dispersion, relaxed 48 placings of 6 pairs of endings, and has a work of separation of 5.70 J/m² for this one", "ScRh₃ ends, before relaxing and in one cell of its face, in Rh₂, ScRh at 1.9 Å", "Ir₃Si₄ ends, before relaxing and in one cell of its face, in Si, Si at 1.0 Å, Ir₂ at 1.6 Å, Si at 2.6 Å"], "other_endings": ["in the same DFT with Ir₃Si₄ ending in Si, Ir₂ at 1.0 Å, Si at 1.6 Å, Si at 2.6 Å, which ranks 0.68 J/m² behind: contact potential −0.07 eV and work of separation 4.74 J/m², with a bare work function of 4.87 eV for Ir₃Si₄ and Si–Rh nearest across (its joined cell's furthest atom, of Si, moved 1.32 Å; less sure, for a rearranged joined cell)", "in the same DFT with ScRh₃ ending in ScRh, Rh₂ at 1.9 Å and Ir₃Si₄ ending in Si, Ir₂ at 1.0 Å, Si at 1.6 Å, Si at 2.6 Å, which ranks 1.28 J/m² behind: contact potential +0.44 eV and work of separation 4.12 J/m², with a bare work function of 4.43 eV for ScRh₃, a bare work function of 4.87 eV for Ir₃Si₄ and Si–Rh nearest across (its joined cell's furthest atom, of Ir, moved 0.40 Å)"], "bonding": "shortest distance across 2.22 Å (Si–Rh, the film's atom first); contacts within 1.17 times their covalent radii and 0.7 Å of both atoms' shortest: Si–Rh 33.0 per nm² at 2.22–2.60 Å, Ir–Rh 3.3 per nm² at 2.89 Å", "structure": {"cell_A": [[3.891, 3.891, 0.0], [-7.782, 7.782, 0.0], [0.0, 0.0, 43.2]], "symbols": "Sc Rh Rh Rh Sc Rh Rh Rh Sc Rh Rh Rh Sc Rh Rh Rh Sc Rh Rh Rh Sc Rh Rh Rh Sc Rh Rh Rh Sc Rh Rh Rh Sc Rh Rh Rh Sc Rh Rh Rh Sc Rh Rh Rh Sc Rh Rh Rh Si Ir Ir Si Si Si Ir Ir Si Si Ir Ir Si Si Si Ir Ir Si Si Si Ir Ir Si Si Ir Ir Si Si Si Ir Ir Si Si Si Ir Ir Si Si Ir Ir Si Si Si Ir Ir Si Si Si Ir Ir Si Si Ir Ir Si Si Si Ir Ir Si Si Si Ir Ir Si Si Ir Ir Si Si Si Ir Ir Si Si Si Ir Ir Si Si Ir Ir Si Si", "substrate_atoms": 48, "positions_from_the_learned_potential_A": [[-3.89, 3.89, 7.05], [-1.94, 5.84, 7.08], [-3.89, 5.84, 8.96], [-1.95, 3.89, 8.96], [-3.89, 3.89, 10.91], [-1.95, 5.84, 10.89], [-3.89, 5.85, 12.85], [-1.98, 3.89, 12.83], [-0.03, 7.8, 14.78], [-1.94, 5.82, 14.79], [-3.74, 5.83, 16.88], [-1.86, 3.83, 16.68], [-3.89, 7.78, 7.05], [-5.83, 5.84, 7.08], [-3.89, 9.73, 8.96], [-1.95, 7.78, 8.96], [-3.89, 7.78, 10.91], [-5.84, 5.84, 10.89], [-3.88, 9.73, 12.85], [-1.94, 7.79, 12.85], [-3.89, 7.79, 14.77], [-5.81, 5.87, 14.86], [-3.92, 9.69, 16.84], [-1.99, 7.76, 16.83], [-7.78, 7.78, 7.05], [-5.83, 9.73, 7.08], [0.0, 1.95, 8.96], [-5.84, 7.78, 8.96], [-0.0, 0.0, 10.91], [1.94, 1.95, 10.89], [-0.0, 1.92, 12.83], [-5.83, 7.78, 12.85], [-3.88, 11.65, 14.79], [1.93, 1.96, 14.79], [-0.06, 2.04, 16.68], [-5.85, 7.93, 16.88], [0.0, 3.89, 7.05], [-1.94, 1.95, 7.08], [0.0, 5.84, 8.96], [1.95, 3.89, 8.96], [-0.0, 3.89, 10.91], [-1.95, 1.95, 10.89], [-0.01, 5.85, 12.82], [1.96, 3.89, 12.82], [-0.02, 3.88, 14.59], [1.9, 5.8, 14.78], [-0.04, 5.7, 16.73], [1.81, 3.86, 16.74], [-3.66, 8.02, 36.15], [-3.34, 5.75, 35.8], [-2.31, 9.38, 34.71], [-2.06, 7.03, 34.37], [-3.85, 5.23, 33.6], [-3.04, 8.64, 32.6], [-2.6, 6.49, 31.96], [-5.37, 6.31, 31.94], [-1.03, 8.06, 30.94], [-4.27, 7.41, 30.14], [-2.13, 6.95, 29.13], [-5.84, 5.86, 29.11], [-3.69, 5.41, 28.48], [-3.17, 8.51, 27.48], [-5.3, 6.37, 26.73], [-2.89, 6.19, 26.36], [-2.71, 8.96, 25.16], [-4.19, 4.88, 24.8], [-2.43, 6.64, 24.04], [-5.79, 5.87, 23.05], [-3.66, 5.4, 22.46], [-3.47, 8.2, 22.46], [-1.34, 7.69, 21.4], [-4.51, 7.15, 20.61], [-4.08, 5.03, 19.74], [-2.98, 8.69, 19.69], [-2.48, 6.53, 18.8], [-5.72, 5.95, 17.98], [1.53, 2.83, 36.15], [-5.94, 8.34, 35.8], [2.88, 4.19, 34.71], [-4.65, 9.62, 34.37], [-6.45, 7.83, 33.6], [2.15, 3.45, 32.6], [-5.19, 9.08, 31.96], [-0.18, 1.12, 31.94], [-3.62, 10.65, 30.94], [0.92, 2.22, 30.14], [-4.72, 9.55, 29.13], [-0.65, 0.67, 29.11], [-6.28, 8.0, 28.48], [2.02, 3.32, 27.48], [-0.11, 1.19, 26.73], [-5.48, 8.78, 26.36], [2.48, 3.77, 25.16], [-6.79, 7.47, 24.8], [-5.03, 9.23, 24.04], [-0.63, 0.67, 23.02], [-6.27, 8.01, 22.46], [1.68, 3.02, 22.38], [-3.97, 10.32, 21.41], [0.57, 1.98, 20.47], [-6.64, 7.59, 19.74], [2.11, 3.57, 19.6], [-5.13, 9.18, 18.81], [3.71, 4.05, 17.87], [-1.07, 5.43, 36.15], [-0.75, 3.15, 35.8], [0.29, 6.78, 34.71], [0.54, 4.44, 34.37], [-1.26, 2.64, 33.6], [-0.44, 6.05, 32.6], [-0.0, 3.9, 31.96], [-2.78, 3.72, 31.94], [1.57, 5.47, 30.94], [-1.67, 4.82, 30.14], [0.47, 4.36, 29.13], [-3.24, 3.27, 29.11], [-1.1, 2.82, 28.48], [-0.58, 5.92, 27.48], [-2.7, 3.78, 26.73], [-0.29, 3.59, 26.36], [-0.11, 6.36, 25.16], [-1.6, 2.28, 24.8], [0.16, 4.04, 24.04], [-3.21, 3.25, 23.02], [-1.07, 2.81, 22.36], [-0.86, 5.57, 22.38], [1.29, 5.17, 21.32], [-1.9, 4.45, 20.47], [-1.46, 2.42, 19.34], [-0.31, 6.0, 19.61], [0.04, 3.93, 18.36], [0.14, 7.6, 17.86]], "relaxed_positions_A": [[-3.89, 3.89, 7.05], [-1.94, 5.84, 7.08], [-3.89, 5.84, 8.96], [-1.95, 3.89, 8.96], [-3.89, 3.89, 10.91], [-1.95, 5.84, 10.89], [-3.89, 5.84, 12.84], [-1.97, 3.89, 12.82], [-0.01, 7.79, 14.8], [-1.93, 5.82, 14.78], [-3.77, 5.84, 16.85], [-1.84, 3.84, 16.69], [-3.89, 7.78, 7.05], [-5.83, 5.84, 7.08], [-3.89, 9.73, 8.96], [-1.95, 7.78, 8.96], [-3.89, 7.78, 10.91], [-5.84, 5.84, 10.89], [-3.89, 9.73, 12.84], [-1.94, 7.79, 12.84], [-3.88, 7.79, 14.73], [-5.81, 5.87, 14.81], [-3.92, 9.68, 16.79], [-2.0, 7.76, 16.79], [-7.78, 7.78, 7.05], [-5.83, 9.73, 7.08], [0.0, 1.95, 8.96], [-5.84, 7.78, 8.96], [-0.0, 0.0, 10.91], [1.94, 1.95, 10.89], [-0.0, 1.92, 12.82], [-5.84, 7.78, 12.84], [-3.89, 11.67, 14.8], [1.93, 1.96, 14.78], [-0.05, 2.05, 16.69], [-5.83, 7.9, 16.85], [0.0, 3.89, 7.05], [-1.94, 1.95, 7.08], [0.0, 5.84, 8.96], [1.95, 3.89, 8.96], [-0.0, 3.89, 10.91], [-1.95, 1.95, 10.89], [-0.01, 5.85, 12.82], [1.95, 3.89, 12.82], [-0.02, 3.88, 14.58], [1.91, 5.8, 14.78], [-0.03, 5.7, 16.79], [1.81, 3.87, 16.78], [-3.68, 8.01, 36.21], [-3.36, 5.74, 35.86], [-2.32, 9.37, 34.76], [-2.07, 7.02, 34.43], [-3.87, 5.22, 33.66], [-3.05, 8.63, 32.66], [-2.61, 6.48, 32.02], [-5.39, 6.3, 32.0], [-1.04, 8.05, 31.0], [-4.28, 7.4, 30.2], [-2.14, 6.94, 29.18], [-5.85, 5.85, 29.17], [-3.71, 5.4, 28.54], [-3.19, 8.5, 27.54], [-5.31, 6.36, 26.79], [-2.9, 6.18, 26.42], [-2.73, 8.95, 25.22], [-4.21, 4.87, 24.85], [-2.45, 6.63, 24.1], [-5.81, 5.86, 23.1], [-3.68, 5.39, 22.51], [-3.47, 8.2, 22.5], [-1.33, 7.7, 21.43], [-4.5, 7.17, 20.65], [-4.07, 5.06, 19.76], [-2.97, 8.7, 19.72], [-2.5, 6.55, 18.78], [-5.74, 5.94, 18.0], [1.51, 2.82, 36.21], [-5.95, 8.33, 35.86], [2.87, 4.18, 34.76], [-4.67, 9.61, 34.43], [-6.46, 7.82, 33.66], [2.13, 3.44, 32.66], [-5.21, 9.07, 32.02], [-0.2, 1.11, 32.0], [-3.64, 10.64, 31.0], [0.9, 2.22, 30.2], [-4.74, 9.54, 29.18], [-0.67, 0.66, 29.17], [-6.3, 7.99, 28.54], [2.0, 3.31, 27.54], [-0.13, 1.18, 26.79], [-5.5, 8.77, 26.42], [2.46, 3.76, 25.22], [-6.8, 7.46, 24.85], [-5.04, 9.22, 24.1], [-0.65, 0.66, 23.06], [-6.28, 7.99, 22.51], [1.66, 3.03, 22.41], [-3.97, 10.34, 21.43], [0.56, 2.0, 20.44], [-6.61, 7.6, 19.76], [2.17, 3.55, 19.64], [-5.12, 9.17, 18.78], [3.74, 4.03, 17.87], [-1.08, 5.42, 36.21], [-0.77, 3.14, 35.86], [0.27, 6.77, 34.76], [0.52, 4.43, 34.43], [-1.28, 2.63, 33.66], [-0.46, 6.04, 32.66], [-0.02, 3.89, 32.02], [-2.79, 3.71, 32.0], [1.55, 5.46, 31.0], [-1.69, 4.81, 30.2], [0.45, 4.35, 29.18], [-3.26, 3.26, 29.17], [-1.11, 2.81, 28.54], [-0.6, 5.91, 27.54], [-2.72, 3.77, 26.79], [-0.31, 3.58, 26.42], [-0.13, 6.35, 25.22], [-1.61, 2.27, 24.85], [0.14, 4.03, 24.1], [-3.23, 3.23, 23.06], [-1.1, 2.78, 22.37], [-0.86, 5.55, 22.41], [1.29, 5.18, 21.28], [-1.89, 4.45, 20.44], [-1.48, 2.41, 19.27], [-0.34, 6.06, 19.64], [0.08, 3.97, 18.45], [0.14, 7.63, 17.87]], "largest_force_eV_per_A": 0.004}, "run_times": ["structure search with the learned potential PET-MAD and D3 (132 atoms): 359 s on 16 vCPUs (AMD EPYC).", "r²SCAN+rVV10 relaxation of a slab in our DFT code, 7 runs (48 to 132 atoms): 29 to 535 s each on 16 vCPUs (AMD EPYC, Intel Xeon).", "r²SCAN+rVV10 single point of a slab in our DFT code, 3 runs (132 atoms): 167 to 189 s each on 60 vCPUs (AMD EPYC, Intel Xeon).", "r²SCAN+rVV10 single point of a slab in our DFT code, 4 runs (48 to 84 atoms): 49 to 139 s each on 16 vCPUs (AMD EPYC, Intel Xeon)."]}